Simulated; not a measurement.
{"formula": "La4IrTe3", "space_group": "P2/c", "property": "relaxed structure and formation energy", "method": {"name": "r²SCAN+rVV10", "program": "dft", "known_error": "On compounds with a large volume per atom in our tests, it missed measured formation enthalpies by 0.06 eV per atom and volumes by 1.7% on average. Its competing phases and elements may have used any of our builds. Put on one zero, their energies agreed within 0.13 meV per atom in nine of ten, but about one magnetic run in fifty ended in another state."}, "notes": ["A learned potential took the relaxation's first steps, and DFT finished it. No distortion of lower symmetry was looked for, except any that an order of spins or orbitals brings, so the crystal may be unstable against one.", "The values with spin–orbit coupling rest on a further run, with no atom moved and the spins started along c. All the others leave it out.", "The hull is built from a list of measured and predicted phases of these elements, in the same method. Most of those were relaxed by a learned potential and then loosely by DFT, which in a few left the potential's cell as it was.", "In our tests the cohesive energies of 22 transition metals missed by 0.4 eV per atom on average, and a compound carries its elements' errors in proportion.", "The states at the Fermi level are averaged over about 0.1 eV.", "A label such as La1 counts that element's sites, in the structure's order.", "The formation energy is relative to double hcp La, fcc Ir and trigonal Te."], "caution": "Some of these results are doubtful; see the notes after them.", "structure": {"cell": {"a": 7.986, "b": 9.138, "c": 7.617, "beta": 108.96}, "sites": [["La", "4g", 0.2085, 0.1117, 0.0157], ["La", "4g", 0.234, 0.347, 0.4785], ["Ir", "2e", 0, 0.1244, 0.25], ["Te", "2e", 0, 0.6177, 0.25], ["Te", "2f", 0.5, 0.3842, 0.25], ["Te", "2f", 0.5, 0.8785, 0.25]], "relaxed_in": "r²SCAN+rVV10", "before_relaxation": {"source": "a guess, made by putting other elements into another crystal's structure, and relaxing or resizing it with learned potentials", "space_group": "P2/c", "cell": {"a": 7.949, "b": 9.088, "c": 7.725, "beta": 109.44}, "sites": [["La", "4g", 0.2134, 0.1085, 0.0025], ["La", "4g", 0.2271, 0.3456, 0.4724], ["Ir", "2e", 0, 0.1229, 0.25], ["Te", "2e", 0, 0.6202, 0.25], ["Te", "2f", 0.5, 0.3853, 0.25], ["Te", "2f", 0.5, 0.8755, 0.25]]}}, "values": {"formation_energy_eV_per_atom": -1.588, "energy_above_hull_meV_per_atom": 6, "cohesive_energy_eV_per_atom": 5.59, "band_gap_eV": 0.0, "states_at_fermi_level_per_eV_per_atom": 0.55, "unenhanced_sommerfeld_coefficient_mJ_per_K2_per_mol_of_atoms": 1.31, "density_g_per_cm3": 7.14, "volume_Å3_per_atom": 32.86, "magnetic_order": "ferromagnetic", "kind_of_order_is_decided_in_this_method": false, "net_moment_μB_per_formula_unit": 0.89, "formation_energy_with_spin_orbit_eV_per_atom": -1.579, "band_gap_with_spin_orbit_eV": 0.0, "states_at_fermi_level_with_spin_orbit_per_eV_per_atom": 0.55, "dimensions_of_bonding": 3, "is_polar": false, "nearest_neighbours_Å": {"La–Ir": 2.81, "La–Te": 3.17}, "neighbours": {"La1": "2 Ir at 2.81 and 3.06 Å, 4 Te at 3.23 to 3.55 Å and 1 La at 3.85 Å", "La2": "1 Ir at 2.92 Å and 5 Te at 3.17 to 3.46 Å", "Ir": "6 La (2 at 2.81, 2 at 2.92 and 2 at 3.06 Å) [octahedron, angles 82 to 95°]", "Te1": "6 La (2 at 3.22, 2 at 3.24 and 2 at 3.29 Å)", "Te2": "6 La (2 at 3.17, 2 at 3.46 and 2 at 3.48 Å)", "Te3": "6 La (2 at 3.19, 2 at 3.23 and 2 at 3.55 Å)"}, "lowest_mixture_of_other_formulas": [{"formula": "La6IrTe5", "space_group": "C2/m", "share_of_atoms": 0.9, "formation_energy_eV_per_atom": -1.688, "structure_is_by_analogy": true}, {"formula": "LaIr", "space_group": "P6_3/mmc", "share_of_atoms": 0.1, "formation_energy_eV_per_atom": -0.748, "structure_is_from": "Alexandria"}], "energy_above_that_mixture_meV_per_atom": 6}, "notes_on_the_results": {"notes": ["Through its 4 Te, La1 shares edges with 5 La, and corners with 10 La (La–Te–La 75 to 177°). Through its 5 Te, La2 shares edges with 8 La, and corners with 9 La (La–Te–La 75 to 173°). That count leaves out Ir.", "Learned potentials relaxed some other structures of this formula and put them higher, and DFT didn't calculate them, so one may still be lower.", "The magnetic order is undecided, since a rougher run with opposed spins, which are slight within the atomic spheres, ended near or below parallel spins and wasn't followed up. DFT often gives a metal weak moments that the real one lacks, so this one's may not be real."]}, "run_times": {"relaxation_and_ground_state": ["The learned potential PET-MAD, first guess at the structure, which DFT may not use (16 atoms): 13 s on 4 vCPUs (AMD EPYC).", "r²SCAN+rVV10 single point, 12 runs (16 atoms): from 7 s (60 k-points, light settings) to 75 s (180 k-points, spin-polarised) on 16 vCPUs, summing to 5.2 min.", "r²SCAN+rVV10 relaxation, 3 runs (16 atoms): from 21 s (72 k-points, 6 steps) to 82 s (72 k-points, spin-polarised, 7 steps) on 16 vCPUs (AMD EPYC), summing to 2.4 min.", "r²SCAN+rVV10 single point with band energies (16 atoms, 180 k-points, bands at 154 k-points, spin-polarised): 2.7 min on 16 vCPUs (Intel Xeon).", "r²SCAN+rVV10 single point with density of states (16 atoms, 40 k-points, 320-point k-mesh for the density of states, spin-polarised): 56 s on 16 vCPUs (Intel Xeon).", "r²SCAN+rVV10+SOC single point with density of states (16 atoms, 40 k-points, 320-point k-mesh for the density of states): 4.8 min on 16 vCPUs (Intel Xeon).", "Together these used 4.3 vCPU-hours."]}}